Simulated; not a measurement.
{"material": "amorphous SiO₂/largely crystalline HfO₂ with an oxide layer of 50% La and 50% Mg", "family": "dipole layers between amorphous silica and largely crystalline hafnia", "design": {"dopant": "La", "codopant": "Mg", "share": 50}, "added_cations_1e14_per_cm2": {"La": 3.63, "Mg": 3.63}, "method": "Learned potentials made this structure. NEP89 quenched the two films, and PET-MAD relaxed them, and then, with every mass set to 25 u, melted the middle of the stack at 5000 K, held it at 3200 K for 4.5 ps, cooled it to 1400 K in 9 ps and then to 100 K, and relaxed it. r²SCAN at 500 eV (PAW, Γ point, dipole correction) then relaxed it for up to 12 steps, towards 0.12 eV/Å. Atoms tagged 0 stayed where the potentials put them, and those tagged 2 moved as one body. The undoped stacks' and crystalline oxides' values were calculated beforehand in the DFT code, with the same PAW files. A threshold shift is the vacuum step of a blank, which is the same stack with a layer of HfO₂, less this stack's.", "check_against_measurements": "This method missed its check: for six elements, differences between mean shifts were 0.32 V off, where 0.25 was allowed and predicting no change gives 0.44. That supports a large change's direction, and not its size. The other quantities are unchecked.", "limits": "There is no silicon channel, gate metal or fixed charge, and the layer was put at the interface by hand. The potentials have no explicit long-range electrostatics. PET-MAD's energies favour large dipoles more than r²SCAN's do, so it probably exaggerates differences between layers. The slab's free faces can set its gap. The melt's height is fixed by an assumed volume for each oxide, which the added thickness mostly repeats.", "note": "This is one small glass. Its step scatters from glass to glass by 0.6 to 1.2 V, depending on the layer, so only the mean of many is a prediction. A state's shares are as the DFT code divides it among the atoms, and another division would give other shares.", "zero_of_the_shifts": "The blank only adds HfO₂ to HfO₂, which should shift nothing, yet its vacuum step lies 0.26 ± 0.05 V from that of the stack with no layer, for an unknown cause. So the zero of these shifts is unsure by about that much, and those from the blank were mostly more negative than the measured ones.", "threshold_shift_of_all_cells_V": {"mean": -0.512, "standard_error": 0.077, "cells": 128, "mean_from_the_stack_with_no_layer": -0.247}, "r2SCAN": {"vacuum_step_hafnia_less_silica_eV": -1.553, "slab_gap_eV": 3.902, "highest_filled_state_shares": {"Si": 0.05, "O": 0.94, "Hf": 0.0, "La": 0.0, "Mg": 0.01}, "lowest_empty_state_shares": {"Si": 0.01, "O": 0.48, "Hf": 0.43, "La": 0.03, "Mg": 0.05}, "threshold_shift_V": -0.752, "largest_force_left_eV_per_angstrom": 0.111, "dopants": {"La": {"effective_coordination_number": 5.62, "oxygen_bond_angstrom": 2.434, "share_of_its_oxygens_on_Si": 0.59, "share_of_its_oxygens_on_Hf": 0.64}, "Mg": {"effective_coordination_number": 4.06, "oxygen_bond_angstrom": 2.019, "share_of_its_oxygens_on_Si": 0.39, "share_of_its_oxygens_on_Hf": 0.72}}, "Si_O_Si_bridges": 41, "oxygens_on_one_Si": 15, "O_O_bonds": 0}, "structure_from_the_learned_potentials": {"cell_angstrom": [10.5, 10.5, 29.0], "elements": "Si O Si Si Si O O Si O O Si O O O O O Si O Si O O O O Si O Si Si O O O O Si O O O Si Si Si O O O Si Si Si Si O Si O O O O O O Si O O Si O O O O O O O O O Si O O Si O O Hf Hf O O O O Hf O Hf O O O O O O O Hf O O O O Hf Hf O O O Hf Hf O O Hf Hf O O O Hf O O O O O O O Hf Hf O Hf O O O O O O O O Hf O Hf O Hf Hf O O Hf O Hf O Hf O Hf Hf O La O O Mg O O O O La O O Mg O La Mg Mg O La", "tags": "000101000001100001110101011000110100001110110110101011000011010011101011212221211122111211212222122122212211221122212211112211121211211221221111111111111111111111", "positions_angstrom": [[4.517, 4.554, 6.333], [3.075, 4.313, 7.027], [4.161, 9.939, 6.35], [1.514, 6.501, 11.875], [8.043, 7.101, 6.416], [4.357, 0.687, 10.348], [4.951, 3.144, 5.677], [3.866, 0.668, 8.831], [1.1, 3.578, 8.693], [8.564, 9.489, 8.782], [5.426, 1.963, 6.694], [7.63, 10.031, 11.141], [9.362, 9.549, 13.454], [9.339, 2.092, 8.421], [1.422, 2.11, 6.586], [8.844, 5.83, 5.82], [1.598, 0.598, 7.167], [8.166, 6.007, 13.851], [4.452, 0.945, 11.959], [8.826, 7.614, 10.629], [9.036, 8.365, 6.478], [4.028, 4.31, 11.276], [6.899, 2.22, 7.259], [9.699, 5.504, 13.759], [2.257, 0.732, 8.645], [5.527, 4.889, 11.041], [8.802, 9.166, 10.392], [7.51, 6.721, 7.914], [4.508, 1.939, 8.048], [8.569, 0.456, 6.525], [3.967, 10.002, 12.642], [2.605, 9.268, 13.2], [5.689, 4.797, 7.44], [6.556, 3.682, 10.789], [2.621, 10.382, 6.131], [6.006, 6.187, 8.212], [9.541, 4.578, 6.535], [8.461, 1.982, 7.04], [5.948, 5.675, 12.444], [5.682, 5.959, 9.791], [2.043, 7.969, 12.401], [9.264, 9.726, 7.314], [3.099, 3.806, 12.575], [1.401, 2.532, 16.574], [1.624, 3.633, 7.14], [2.936, 8.826, 14.73], [10.374, 10.369, 12.55], [5.227, 0.574, 5.879], [1.211, 6.327, 10.351], [0.638, 4.596, 6.276], [1.468, 3.357, 12.705], [5.017, 7.252, 7.492], [1.414, 10.37, 13.079], [6.585, 5.562, 13.925], [9.304, 4.631, 8.169], [4.519, 5.859, 5.342], [5.155, 7.275, 5.865], [0.322, 10.137, 7.359], [10.439, 6.118, 12.471], [10.162, 10.017, 10.963], [6.736, 7.377, 5.481], [0.967, 3.882, 17.375], [4.384, 8.617, 5.444], [4.37, 9.854, 7.99], [2.508, 5.548, 12.744], [9.573, 3.753, 10.545], [0.288, 2.717, 13.535], [8.979, 3.137, 6.018], [3.751, 4.029, 14.086], [10.008, 3.449, 9.054], [3.532, 2.145, 12.446], [9.536, 3.824, 13.709], [3.602, 2.879, 22.138], [10.22, 5.575, 17.006], [8.845, 1.468, 21.652], [3.604, 1.507, 23.612], [1.855, 3.997, 21.835], [3.038, 2.903, 19.681], [0.103, 2.882, 22.133], [8.551, 4.563, 16.505], [2.782, 7.339, 18.394], [0.255, 2.706, 19.99], [5.351, 1.468, 21.652], [3.6, 6.767, 23.583], [3.023, 2.373, 16.358], [10.356, 7.995, 19.906], [0.055, 0.129, 19.759], [1.857, 9.254, 21.824], [4.228, 4.005, 18.405], [1.861, 9.115, 17.968], [7.103, 4.328, 23.656], [7.001, 6.615, 18.007], [3.599, 4.325, 23.658], [0.106, 8.137, 22.104], [5.351, 5.475, 23.221], [8.851, 3.994, 21.841], [5.592, 9.569, 17.695], [3.608, 9.563, 23.642], [8.855, 0.212, 23.229], [10.416, 9.229, 18.288], [5.35, 3.995, 21.846], [0.105, 4.327, 23.65], [7.105, 8.134, 22.108], [4.848, 3.073, 15.491], [0.102, 6.767, 23.576], [5.348, 6.722, 21.63], [7.572, 2.973, 19.985], [8.643, 6.992, 19.424], [5.36, 9.252, 21.827], [1.855, 6.727, 21.625], [5.823, 3.012, 17.375], [0.648, 2.377, 15.114], [7.1, 1.509, 23.613], [0.107, 9.565, 23.642], [0.104, 1.508, 23.603], [8.77, 1.334, 19.474], [3.607, 8.134, 22.105], [7.1, 6.767, 23.584], [7.476, 4.015, 18.283], [4.078, 8.125, 19.847], [4.141, 7.536, 16.994], [6.985, 0.442, 19.535], [8.847, 6.723, 21.626], [7.109, 9.564, 23.647], [2.986, 5.483, 19.16], [3.632, 0.369, 19.196], [8.811, 10.272, 17.811], [1.854, 5.475, 23.214], [7.174, 9.182, 15.776], [7.1, 2.881, 22.139], [1.199, 1.218, 17.535], [6.153, 7.728, 16.639], [8.852, 5.475, 23.216], [9.257, 5.162, 18.949], [6.991, 8.087, 20.046], [5.358, 0.213, 23.231], [1.858, 1.471, 21.65], [7.162, 0.556, 16.763], [8.855, 9.252, 21.824], [1.858, 0.213, 23.228], [7.843, 1.246, 15.072], [1.778, 1.21, 19.566], [5.326, 9.942, 19.677], [5.759, 4.816, 19.25], [2.969, 6.229, 15.078], [5.838, 6.65, 14.906], [4.12, 4.75, 16.559], [8.231, 3.143, 15.21], [1.575, 6.502, 17.052], [10.001, 1.514, 12.74], [5.994, 1.18, 12.41], [8.302, 2.21, 17.666], [7.822, 1.96, 10.994], [6.502, 4.038, 14.562], [9.529, 7.473, 17.591], [9.779, 5.986, 10.456], [5.251, 1.048, 15.692], [7.156, 9.856, 13.504], [1.482, 4.247, 19.66], [5.558, 6.684, 19.711], [0.144, 5.816, 15.018], [3.455, 10.37, 16.568]]}, "structure_after_r2SCAN": {"cell_angstrom": [10.5, 10.5, 29.0], "elements": "Si O Si Si Si O O Si O O Si O O O O O Si O Si O O O O Si O Si Si O O O O Si O O O Si Si Si O O O Si Si Si Si O Si O O O O O O Si O O Si O O O O O O O O O Si O O Si O O Hf Hf O O O O Hf O Hf O O O O O O O Hf O O O O Hf Hf O O O Hf Hf O O Hf Hf O O O Hf O O O O O O O Hf Hf O Hf O O O O O O O O Hf O Hf O Hf Hf O O Hf O Hf O Hf O Hf Hf O La O O Mg O O O O La O O Mg O La Mg Mg O La", "tags": "000101000001100001110101011000110100001110110110101011000011010011101011212221211122111211212222122122212211221122212211112211121211211221221111111111111111111111", "positions_angstrom": [[4.517, 4.554, 6.333], [3.075, 4.313, 7.027], [4.161, 9.939, 6.35], [1.398, 6.403, 11.711], [8.043, 7.101, 6.416], [4.376, 0.676, 10.333], [4.951, 3.144, 5.677], [3.866, 0.668, 8.831], [1.1, 3.578, 8.693], [8.564, 9.489, 8.782], [5.426, 1.963, 6.694], [7.688, 10.023, 11.109], [9.367, 9.389, 13.419], [9.339, 2.092, 8.421], [1.422, 2.11, 6.586], [8.844, 5.83, 5.82], [1.598, 0.598, 7.167], [8.044, 5.827, 13.707], [4.439, 0.852, 11.949], [8.65, 7.526, 10.566], [9.036, 8.365, 6.478], [3.923, 4.154, 11.124], [6.899, 2.22, 7.259], [9.582, 5.343, 13.58], [2.257, 0.732, 8.645], [5.421, 4.761, 10.913], [8.788, 9.075, 10.357], [7.51, 6.721, 7.914], [4.508, 1.939, 8.048], [8.569, 0.456, 6.525], [3.937, 9.874, 12.531], [2.572, 9.118, 13.053], [5.689, 4.797, 7.44], [6.444, 3.573, 10.586], [2.621, 10.382, 6.131], [6.006, 6.187, 8.212], [9.541, 4.578, 6.535], [8.461, 1.982, 7.04], [5.835, 5.48, 12.335], [5.614, 5.93, 9.766], [1.996, 7.859, 12.208], [9.264, 9.726, 7.314], [3.014, 3.71, 12.455], [1.256, 2.332, 16.356], [1.624, 3.633, 7.14], [2.89, 8.62, 14.566], [10.353, 10.196, 12.48], [5.227, 0.574, 5.879], [1.061, 6.25, 10.193], [0.638, 4.596, 6.276], [1.404, 3.186, 12.558], [5.017, 7.252, 7.492], [1.395, 10.242, 13.008], [6.471, 5.35, 13.808], [9.304, 4.631, 8.169], [4.519, 5.859, 5.342], [5.155, 7.275, 5.865], [0.322, 10.137, 7.359], [10.326, 6.049, 12.342], [10.218, 9.758, 10.914], [6.736, 7.377, 5.481], [0.856, 3.672, 17.188], [4.384, 8.617, 5.444], [4.37, 9.854, 7.99], [2.369, 5.415, 12.561], [9.518, 3.727, 10.528], [0.179, 2.574, 13.342], [8.979, 3.137, 6.018], [3.674, 4.005, 13.945], [10.008, 3.449, 9.054], [3.53, 2.042, 12.492], [9.411, 3.667, 13.461], [3.441, 2.648, 21.926], [10.08, 5.357, 16.829], [8.684, 1.238, 21.441], [3.443, 1.276, 23.4], [1.694, 3.766, 21.624], [2.907, 2.677, 19.503], [-0.058, 2.652, 21.922], [8.432, 4.339, 16.314], [2.612, 7.134, 18.252], [0.11, 2.489, 19.78], [5.189, 1.238, 21.44], [3.439, 6.536, 23.371], [2.846, 2.144, 16.014], [10.207, 7.776, 19.7], [-0.087, -0.098, 19.553], [1.696, 9.023, 21.612], [4.133, 3.792, 18.267], [1.715, 8.919, 17.786], [6.941, 4.097, 23.445], [6.862, 6.429, 17.788], [3.438, 4.094, 23.446], [-0.056, 7.906, 21.892], [5.189, 5.244, 23.01], [8.69, 3.763, 21.63], [5.417, 9.377, 17.518], [3.447, 9.332, 23.43], [8.694, -0.018, 23.018], [10.264, 9.006, 18.07], [5.189, 3.764, 21.634], [-0.057, 4.097, 23.439], [6.944, 7.903, 21.896], [4.704, 2.871, 15.305], [-0.06, 6.536, 23.364], [5.187, 6.491, 21.418], [7.426, 2.747, 19.788], [8.486, 6.789, 19.211], [5.198, 9.021, 21.615], [1.693, 6.496, 21.414], [5.678, 2.773, 17.202], [0.425, 2.23, 14.936], [6.938, 1.278, 23.402], [-0.055, 9.334, 23.43], [-0.057, 1.277, 23.391], [8.635, 1.107, 19.268], [3.445, 7.904, 21.894], [6.938, 6.537, 23.373], [7.356, 3.793, 18.094], [3.907, 7.932, 19.681], [3.983, 7.307, 16.87], [6.82, 0.257, 19.298], [8.685, 6.493, 21.415], [6.948, 9.333, 23.436], [2.894, 5.276, 19.002], [3.482, 0.162, 19.005], [8.656, 10.056, 17.646], [1.693, 5.244, 23.003], [7.021, 8.985, 15.634], [6.938, 2.65, 21.927], [1.081, 1.026, 17.327], [5.984, 7.535, 16.463], [8.691, 5.244, 23.005], [9.09, 4.959, 18.765], [6.82, 7.88, 19.836], [5.196, -0.018, 23.019], [1.697, 1.24, 21.439], [6.988, 0.359, 16.624], [8.694, 9.021, 21.613], [1.697, -0.018, 23.016], [7.731, 1.028, 14.94], [1.623, 0.977, 19.36], [5.176, 9.748, 19.496], [5.675, 4.628, 19.064], [2.834, 6.05, 14.946], [5.7, 6.426, 14.773], [3.966, 4.497, 16.422], [8.152, 2.912, 15.038], [1.42, 6.288, 16.918], [9.938, 1.34, 12.56], [5.979, 1.08, 12.388], [8.173, 1.999, 17.476], [7.763, 1.908, 10.906], [6.405, 3.82, 14.416], [9.385, 7.251, 17.389], [9.636, 5.931, 10.328], [5.123, 0.851, 15.521], [7.134, 9.702, 13.407], [1.367, 4.02, 19.453], [5.379, 6.486, 19.5], [0.026, 5.587, 14.856], [3.311, 10.186, 16.394]]}, "run_times": ["melt and quench of 2 cells with the learned potential PET-MAD, 64 runs (162 atoms): 2,331 to 4,431 s each on 4 vCPUs (AMD EPYC, Intel Xeon).", "r²SCAN relaxation, 128 runs (162 atoms): 132 to 919 s each on 16 vCPUs (AMD EPYC, Intel Xeon).", "HSE06 single point, 4 runs (162 atoms): 407 to 680 s each on 16 vCPUs (AMD EPYC, Intel Xeon)."]}